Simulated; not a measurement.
{"formula": "Ba2MgPd3Sb4", "space_group": "P-4m2", "property": "electric field gradients and quadrupole couplings", "method": {"name": "r²SCAN+rVV10", "program": "our DFT code", "known_error": "In our tests on 74 crystals, 83 quadrupole couplings of various elements lay typically 10% from the measured ones, and within 25% four times in five, though small ones can be far off."}, "notes": ["The gradients are for atoms at rest. Vzz is the tensor's principal value of largest size. A coupling is the size of eQVzz/h, for the isotope's tabulated quadrupole moment Q (Stone, IAEA, INDC(NDS)-0833, 2021). A site's number counts its element's sites in the structure's order.", "Spin–orbit coupling is left out, which can move the gradients at and beside Sb. In our tests it moved some heavy elements' by next to nothing, and Bi's in Bi₂Se₃ by over half."], "caution": "Some of these results are doubtful; see the notes after them.", "values": {"sites": {"Ba": {"Vzz_1e21_V_per_m2": 4.08, "asymmetry": 0.54, "isotope": "137Ba", "quadrupole_coupling_size_MHz": 23.3, "highest_NQR_line_MHz": 12.2}, "Mg": {"Vzz_1e21_V_per_m2": -0.2, "asymmetry": 0.0, "isotope": "25Mg", "quadrupole_coupling_size_MHz": 0.943, "highest_NQR_line_MHz": 0.283}, "Pd1": {"Vzz_1e21_V_per_m2": -0.01}, "Pd2": {"Vzz_1e21_V_per_m2": -3.4, "asymmetry": 0.01, "isotope": "105Pd", "quadrupole_coupling_size_MHz": 54.2, "highest_NQR_line_MHz": 16.3}, "Sb1": {"Vzz_1e21_V_per_m2": -23.9, "asymmetry": 0.0, "Vzz_axis": "along c", "isotope": "121Sb", "quadrupole_coupling_size_MHz": 314, "highest_NQR_line_MHz": 94.2}, "Sb2": {"Vzz_1e21_V_per_m2": -24.1, "asymmetry": 0.0, "Vzz_axis": "along c", "isotope": "121Sb", "quadrupole_coupling_size_MHz": 317, "highest_NQR_line_MHz": 95.1}, "Sb3": {"Vzz_1e21_V_per_m2": -9.01, "asymmetry": 0.05, "Vzz_axis": "at right angles to c", "isotope": "121Sb", "quadrupole_coupling_size_MHz": 118, "highest_NQR_line_MHz": 35.5}}}, "structure": {"cell": {"a": 4.721, "c": 11.235}, "sites": [["Ba", "2g", 0, 0.5, 0.2552], ["Mg", "1a", 0, 0, 0], ["Pd", "1b", 0.5, 0.5, 0], ["Pd", "2g", 0, 0.5, 0.6187], ["Sb", "1c", 0.5, 0.5, 0.5], ["Sb", "1d", 0, 0, 0.5], ["Sb", "2g", 0, 0.5, 0.8613]], "relaxed_in": "r²SCAN+rVV10", "starting_structure": "a calculated one from the Alexandria database"}, "ground_state": {"method": "r²SCAN+rVV10", "program": "our DFT code", "energy_above_hull_meV_per_atom": 15, "magnetic_order": "none"}, "notes_on_the_results": {"notes": ["By Löwdin's projections, Sb1's p orbital along the axis of Vzz holds 1.27 electrons, and the two across it 1.03 each on average; Sb2's p orbital along the axis of Vzz holds 1.28 electrons, and the two across it 1.04 each on average; Sb3's p orbital along the axis of Vzz holds 1.41 electrons, and the two across it 1.29 each on average. These counts move charge from anions to cations, so they compare only between sites with like neighbours, and to about 0.03 electron. In our tests such counts followed large changes of a gradient, but not always those of about 10%.", "The gradient at Pd1 and Pd2 is what is left of large parts that cancel. In our repeats of gradients over 0.3 × 10²¹ V/m² that passed our other checks, our DFT code's and VASP's sizes differed by over a quarter at 3 of 36 sites of Pd and 12 of 55 of Pt.", "At Ba, Mg, Pd1 and Pd2, a coarser mesh of k-points may change the gradient by up to a quarter, or by 0.04 × 10²¹ V/m² where it is small.", "At Pd1 the asymmetry comes out as 0.00, and 105Pd's coupling and highest NQR line as 0.121 and 0.036 MHz. Only Vzz is given as a value, and it shows only that the gradient is near zero, since in a metal so small a one may be mostly the k-mesh's noise."]}, "run_times": {"this_property": ["Our DFT code, r²SCAN+rVV10 single point with electric field gradients, 2 runs (10 atoms): 21 s (768 k-points) and 31 s (1,620 k-points) on 16 vCPUs (AMD EPYC).", "Our DFT code, r²SCAN+rVV10 single point (10 atoms, 384 k-points): 58 s on 4 vCPUs (AMD EPYC).", "Together these used 18 vCPU-minutes."]}}